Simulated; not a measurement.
{"formula": "NaAg4F5", "space_group": "I4/m", "property": "effective masses", "method": {"name": "r²SCAN without spin–orbit coupling or phonons, as the bare bands' conductivity masses, averaged over each edge's carriers at 300 K", "program": "The DFT code and BoltzTraP2 26.3.1"}, "notes": ["A carrier's mass is the harmonic mean over directions.", "The distance to the next band is the least at one k-point, among the states within 0.1 eV of the edge.", "Coordinates of k are in the reciprocal axes of the conventional cell.", "The remaining notes are on the crystal's structure and ground state.", "r²SCAN puts Cu's and Ag's filled d levels too high, so such a compound's gap is typically 1 to 2 eV too narrow, and can close."], "caution": "Some of these results are doubtful; see the notes after them.", "structure": {"cell": {"a": 7.597, "c": 4.75}, "sites": [["Na", "2a", 0, 0, 0], ["Ag", "8h", 0.1784, 0.4427, 0], ["F", "2b", 0, 0, 0.5], ["F", "8h", 0.1434, 0.7448, 0]], "relaxed_in": "r²SCAN", "starting_structure": "a calculated one from the Alexandria database"}, "values": {"electron_mass_mₑ": 0.6, "electron_masses_by_direction_mₑ": {"in the ab plane": 0.49, "along c": 1.1}, "electron_density_of_states_mass_mₑ": 0.64, "effective_density_of_conduction_states_at_300_K_per_cm3": 1.3e+19, "conduction_bottom_at": "Γ", "distance_to_the_next_conduction_band_eV": "over 5", "hole_mass_mₑ": 9.5, "hole_masses_by_direction_mₑ": {"in the ab plane": 15, "along c": 5.6}, "hole_density_of_states_mass_mₑ": 22, "effective_density_of_valence_states_at_300_K_per_cm3": 2.6e+21, "valence_top_at": "near k = (0.08, 0.08, 0.25)", "distance_to_the_next_valence_band_eV": 0.0}, "ground_state": {"method": "r²SCAN", "program": "dft", "energy_above_hull_meV_per_atom": 7, "magnetic_order": "none"}, "notes_on_the_results": {"notes": ["Electrons, whose edge lies at Γ: 0.49 mₑ in the ab plane and 1.07 along c, with a harmonic mean of 0.60. Their density-of-states mass, with all bands and valleys, is 0.64 mₑ. At the edge's own wavevector, the next band lies 6.08 eV higher. Among the states within 0.1 eV of the edge, that vertical distance falls to about 5.56 eV.", "The gap of these bands, 0.69 eV, is well under HSE06's with spin–orbit coupling, 1.75, so their edges may be other states than the real ones, or have other shapes."], "on_the_method": {"known_error": "We have no test on bands as narrow as its holes', whose masses depend strongly on the functional, and whose real carriers often hop as small polarons."}}, "run_times": {"this_property": ["r²SCAN single point with band energies, 3 runs (10 atoms, 160 k-points): from 12 s (bands at 1 k-point) to 19 s (bands at 41 k-points) on 4 vCPUs (Intel Xeon), summing to 44 s.", "r²SCAN single point with band energies, 4 runs (10 atoms, 160 k-points): from 8 s to 16 s (both of those: bands at 320 k-points) on 16 vCPUs (Intel Xeon), summing to 49 s.", "BoltzTraP2, band interpolation and Boltzmann transport (10 atoms, 7 bands, 608 irreducible k-points): 28 s on 4 vCPUs (AMD EPYC).", "Together these used 18 vCPU-minutes."]}}